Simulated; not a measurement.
{"formula": "KBrO4", "space_group": "Pnma", "property": "surface energy and band edges", "of": {"face": "(1 0 0)", "termination": "O, with K at 0.31 Å beneath it as cut"}, "method": {"name": "r²SCAN on a slab, with HSE06 for the band edges that are marked so", "program": "dft", "known_error": "In our tests on ten faces, ionisation energies were on average 0.4 eV off in HSE06 and 0.8 in r²SCAN, and up to 1.1 and 1.7 too low (MgO), and seven faces' affinities 0.3 and 0.4 eV off on average, and up to 0.9 and 1.2; the surface energy is untested."}, "notes": ["The band edges are the crystal's own, and leave out the face's states in the gap.", "The cut breaks 22.7 K–O (2.77 to 3.21 Å) bonds per nm², for the two new faces together.", "The slab is bare and stoichiometric. A learned potential (PET-OMat) chose its cut and starting positions, from which r²SCAN relaxed it, with its middle held. A reconstruction may have been missed.", "The remaining notes are on the crystal's structure and ground state.", "The gap in r²SCAN is typically 20 to 30% too narrow, by our tests."], "structure": {"cell": {"a": 8.926, "b": 5.881, "c": 7.492}, "sites": [["K", "4c", 0.1779, 0.25, 0.1615], ["Br", "4c", 0.0719, 0.25, 0.6845], ["O", "4c", 0.2125, 0.25, 0.5474], ["O", "4c", 0.4149, 0.25, 0.9235], ["O", "8d", 0.0815, 0.0259, 0.8111]], "relaxed_in": "r²SCAN", "starting_structure": "a measured one from the Crystallography Open Database", "slab": {"atoms": 72, "thickness_A": 26.8, "surface_cell": {"a": 5.88, "b": 7.49, "gamma": 90.0}}}, "values": {"surface_energy_J_per_m2": 0.23, "ionisation_energy_eV": 7.51, "electron_affinity_eV": 3.28, "ionisation_energy_hse06_eV": 8.44, "electron_affinity_hse06_eV": 2.8, "gap_at_face_eV": 4.06, "filled_surface_states_above_valence_top_eV": 0.17, "tensile_surface_stress_averaged_over_directions_N_per_m": 0.2, "outer_atoms_move_out_from_slab_middle_A": {"O": 0.1}}, "ground_state": {"method": "r²SCAN", "program": "dft", "energy_above_hull_meV_per_atom": 260, "magnetic_order": "none"}, "notes_on_the_results": {"notes": ["Another cut of this face gives 0.24 J/m²."]}, "run_times": {"this_property": ["The learned potential PET-OMat, first guess at the structure, which DFT may not use (24 atoms): 9 s on 4 vCPUs (Intel Xeon).", "The learned potential PET-OMat, screening and relaxations of candidate slabs, 3 runs (at most 128 atoms): from 2.9 min (1 face) to 7.2 min (12 faces) on 16 vCPUs, summing to 14 min.", "r²SCAN relaxation in a fixed cell, 12 runs (cell with vacuum): from 13 s (48 atoms, 6 k-points, 4 steps) to 4.7 min (120 atoms, 20 k-points, 6 steps) on 16 vCPUs, summing to 14 min.", "r²SCAN single point, 16 runs: from 10 s (48 atoms, 12 k-points, cell with vacuum) to 8.3 min (120 atoms, 48 k-points, cell with vacuum) on 16 vCPUs, summing to 18 min.", "r²SCAN single point, 3 runs: from 14 s (24 atoms, 36 k-points) to 50 s (48 atoms, 6 k-points, cell with vacuum) on 4 vCPUs (Intel Xeon), summing to 83 s.", "r²SCAN single point with band energies, 5 runs (cell with vacuum): from 38 s (72 atoms, 12 k-points, bands at 22 k-points) to 7.6 min (120 atoms, 48 k-points, bands at 14 k-points) on 16 vCPUs, summing to 15 min.", "r²SCAN single point with band energies, 2 runs (24 atoms, bands at 1 k-point): 11 s (16 k-points) and 13 s (24 k-points) on 4 vCPUs (Intel Xeon).", "HSE06 single point with band energies (24 atoms, 16 k-points, bands at 2 k-points): 29 s on 16 vCPUs (AMD EPYC).", "HSE06 single point, 5 runs (cell with vacuum): from 57 s (48 atoms, 6 k-points) to 6.6 min (72 atoms, 6 k-points) on 16 vCPUs (Intel Xeon), summing to 16 min.", "Together these used 20 vCPU-hours.", "These runs were for 5 cuts of its faces together."]}}